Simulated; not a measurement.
{"formula": "BaIn2P2", "space_group": "P2_1/m", "property": "refractive index and optical absorption", "method": {"name": "r²SCAN+rVV10 by independent particles, moved to HSE06's gap, without excitons, local fields, phonons or spin–orbit coupling", "program": "dft", "known_error": "In our tests on 54 crystals with direct gaps over 1.2 eV, it missed the refractive index measured below the gap by 3% on average, while Abbe numbers were about a quarter too high, and absorption near the edge was often only half the measured."}, "notes": ["Coordinates of k are in the reciprocal axes of the conventional cell."], "caution": "Some of these results are doubtful; see the notes after them.", "values": {"refractive_index_at_long_wavelengths": 3.3, "electronic_permittivity": 10.9, "refractive_index_at_589_nm": 3.98, "refractive_index_at_589_nm_by_polarisation": {"at 15° from a": 3.94, "along b": 4.0, "at 21° from c": 4.01}, "birefringence_at_long_wavelengths": 0.09, "birefringence_at_589_nm": 0.067, "abbe_number": null, "onset_of_direct_absorption_at_1_per_μm_eV": 1.49, "onset_above_band_gap_eV": 0.54, "onset_of_direct_absorption_at_10_per_μm_eV": 2.23, "direct_absorption_at_589_nm_per_μm": 7.8, "efficiency_of_an_ideal_solar_cell_0.5_μm_thick_by_direct_absorption_percent": 20.5}, "structure": {"cell": {"a": 10.015, "b": 4.187, "c": 13.033, "beta": 95.31}, "sites": [["Ba", "2e", 0.0525, 0.25, 0.344], ["Ba", "2e", 0.66, 0.25, 0.9106], ["In", "2e", 0.0525, 0.25, 0.9041], ["In", "2e", 0.2724, 0.25, 0.7828], ["In", "2e", 0.4541, 0.25, 0.3365], ["In", "2e", 0.6872, 0.25, 0.467], ["P", "2e", 0.1079, 0.25, 0.1053], ["P", "2e", 0.1755, 0.25, 0.5888], ["P", "2e", 0.5773, 0.25, 0.1629], ["P", "2e", 0.7036, 0.25, 0.6669]], "relaxed_in": "r²SCAN+rVV10", "starting_structure": "a measured one from the Crystallography Open Database"}, "ground_state": {"method": "r²SCAN+rVV10", "program": "dft", "energy_above_hull_meV_per_atom": 0, "magnetic_order": "none"}, "notes_on_the_results": {"notes": ["Every transition is moved up by 0.26 eV, which makes the least direct gap 0.96 eV, as in HSE06. That is also its band gap, to within 0.02 eV.", "The transition across r²SCAN+rVV10's least direct gap, at the zone-boundary point k = (0.5, 0, −0.5), is forbidden or nearly so: its Kane energy 2|p|²/m is under 0.01 eV. The first transition at that point whose mean Kane energy is 1 eV or more lies 0.51 eV higher.", "Direct absorption that is under 1 per μm, but can still matter in a thick piece, begins at the least direct gap of 0.96 eV.", "Some polarisation reaches 1 per μm at 1.29 eV, and at 1.83 eV all of them do, a spread of 0.54 eV. The first polarisation lies along a and the last along b, 90° apart.", "Up to 8 eV, the mean ε₂, smoothed, has a peak of 19 at 3.9 eV.", "Light of 589 nm lies above the direct gap, so the index there is the real part of a complex one, which we haven't tested and which can change fast with the wavelength. The mean index rises by 0.4497 from 656 to 486 nm, for an Abbe number of 6.6, which doesn't count, since the crystal absorbs at or near those wavelengths.", "Sunlight (AM1.5G) offers 50.9 mA/cm² above the band gap of 0.95 eV, of which a film 500 nm thick on a mirror, with no reflection at its front, absorbs 34.1. With only the radiative loss of a perfect absorber with that gap, a film's efficiency would be 20.5%.", "The onsets share the error of HSE06's gap. In our tests on 27 semiconductors to which it gave under 1 eV, HSE06 missed the measured gap by 0.2 eV on average.", "The remaining notes are on the crystal's structure and ground state.", "Learned potentials relaxed some other structures of this formula and put them higher, and DFT didn't calculate them, so one may still be lower.", "At its size, the gap in r²SCAN+rVV10 is typically 20 to 40% too narrow, by our tests, and can be under half the real one."]}, "run_times": {"this_property": ["HSE06 single point with band energies (20 atoms, 30 k-points, bands at 4 k-points): 38 s on 32 vCPUs (AMD EPYC).", "r²SCAN+rVV10 single point with independent-particle optics, 2 runs (20 atoms, 60 k-points): 32 s (1 k-point for the optics, 51 empty bands) and 6.3 min (117 empty bands) on 16 vCPUs (AMD EPYC).", "Together these used 2.2 vCPU-hours."]}}